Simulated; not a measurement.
{"formula": "PdPtCu2", "space_group": "P4/mmm", "property": "Bader charges", "method": {"name": "r²SCAN, with Bader's analysis of the density", "program": "our DFT code", "known_error": "In our tests on over 100 crystals, our DFT code's and VASP's mean charges of an element differed by 0.01 e in the median, and by about 0.3 e at most, in perchlorates, where our DFT code's match a calculation with all the electrons."}, "notes": ["A Bader charge is not an oxidation state: in a salt it's usually smaller, and in an alloy it also counts how the atoms share the space.", "Our own script averages the atoms' charges, and gives any maximum of the density on a bond between two like atoms of a non-metal or metalloid to those atoms.", "Electrons between the atoms, as in an electride, count as an atom's unless the density has a maximum there.", "The values leave out spin–orbit coupling."], "caution": "The crystal's structure or ground state is in some doubt; see the notes after the results.", "structure": {"cell": {"a": 2.947, "c": 6.129}, "sites": [["Pd", "1a", 0, 0, 0], ["Pt", "1b", 0, 0, 0.5], ["Cu", "2h", 0.5, 0.5, 0.249]], "relaxed_in": "r²SCAN", "starting_structure": "a calculated one from the Alexandria database"}, "values": {"mean_charges_e": {"Pd": -0.24, "Pt": -0.44, "Cu": 0.34}, "mean_basin_volumes_Å3": {"Pd": 15.4, "Pt": 17.1, "Cu": 10.3}}, "ground_state": {"method": "r²SCAN", "program": "our DFT code", "energy_above_hull_meV_per_atom": 24, "magnetic_order": "none"}, "notes_on_the_results": {"notes": ["The remaining notes are on the crystal's structure and ground state.", "Another structure of this formula, one from Alexandria in space group Cmmm, lies 14 meV per atom below the crystal."]}, "run_times": {"this_property": ["Our DFT code, r²SCAN single point with Bader charges (4 atoms, 4,046 k-points): 38 s on 4 vCPUs (Intel Xeon)."]}}